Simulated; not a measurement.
{"formula": "BaPt2Zn", "space_group": "R-3m", "property": "relaxed structure and formation energy", "method": {"name": "r²SCAN", "program": "our DFT code", "known_error": "On alloys and other crystals with few anions or none in our tests, it missed measured formation enthalpies by 0.05 eV per atom and volumes by 1.5% on average. Its competing phases and elements may have used any of our builds. Put on one zero, their energies agreed within 0.13 meV per atom in nine of ten, but about one magnetic run in fifty ended in another state."}, "notes": ["A learned potential took the relaxation's first steps, and DFT finished it. No distortion of lower symmetry was looked for, except any that an order of spins or orbitals brings, so the crystal may be unstable against one.", "The values with spin–orbit coupling rest on a further run, with no atom moved. All the others leave it out. In our tests on six compounds, our DFT code and VASP differed by 0.01 eV per atom on average in the coupling's effect on the formation energy.", "The hull is built from a list of measured and predicted phases of these elements, in the same method. Most of those were relaxed by a learned potential and then loosely by DFT, which in a few left the potential's cell as it was.", "In our tests the cohesive energies of 22 transition metals missed by 0.4 eV per atom on average, and a compound carries its elements' errors in proportion.", "The states at the Fermi level are averaged over about 0.1 eV.", "The formation energy is relative to bcc Ba, fcc Pt and hcp Zn.", "Our list of phases has no other structure of this formula, so none was compared."], "values": {"formation_energy_eV_per_atom": -0.729, "energy_above_hull_meV_per_atom": 93, "cohesive_energy_eV_per_atom": 4.45, "band_gap_eV": 0.0, "states_at_fermi_level_per_eV_per_atom": 0.49, "unenhanced_sommerfeld_coefficient_mJ_per_K2_per_mol_of_atoms": 1.17, "density_g_per_cm3": 10.3, "volume_Å3_per_atom": 23.88, "magnetic_order": "none", "formation_energy_with_spin_orbit_eV_per_atom": -0.695, "band_gap_with_spin_orbit_eV": 0.0, "states_at_fermi_level_with_spin_orbit_per_eV_per_atom": 0.53, "dimensions_of_bonding": 3, "is_polar": false, "nearest_neighbours_Å": {"Pt–Zn": 2.62, "Ba–Pt": 3.14}, "neighbours": {"Ba": "8 Pt (2 at 3.14 and 6 at 3.50 Å) and 6 Zn at 3.77 Å", "Pt": "3 Zn at 2.62 Å, 3 Pt at 2.70 Å and 4 Ba (1 at 3.14 and 3 at 3.50 Å)", "Zn": "6 Pt at 2.62 Å and 6 Ba at 3.77 Å [icosahedron]"}, "lowest_mixture_of_other_formulas": [{"formula": "BaPt3Zn2", "space_group": "P6/mmm", "share_of_atoms": 0.75, "formation_energy_eV_per_atom": -0.799, "structure_is_from": "Alexandria"}, {"formula": "BaPt", "space_group": "P6_3/mmc", "share_of_atoms": 0.25, "formation_energy_eV_per_atom": -0.893, "structure_is_from": "the Materials Project"}], "energy_above_that_mixture_meV_per_atom": 93}, "structure": {"cell": {"a": 4.479, "c": 16.499}, "sites": [["Ba", "3a", 0, 0, 0], ["Pt", "6c", 0, 0, 0.1903], ["Zn", "3b", 0, 0, 0.5]], "relaxed_in": "r²SCAN", "before_relaxation": {"source": "a calculated one from the Alexandria database", "space_group": "R-3m", "cell": {"a": 4.516, "c": 16.626}, "sites": [["Ba", "3a", 0, 0, 0], ["Pt", "6c", 0, 0, 0.192], ["Zn", "3b", 0, 0, 0.5]]}}, "notes_on_the_results": {"notes": ["No lower state came from starting with parallel spins."]}, "run_times": {"relaxation_and_ground_state": ["The learned potential PET-MAD, first guess at the structure, which DFT may not use (4 atoms): 11 s on 4 vCPUs (AMD EPYC).", "Our DFT code, r²SCAN single point, 4 runs (4 atoms): from 8 s (320 k-points, light settings) to 11 s (320 k-points, spin-polarised, light settings) on 4 vCPUs (Intel Xeon), summing to 40 s.", "Our DFT code, r²SCAN relaxation (4 atoms, 500 k-points, 5 steps): 19 s on 4 vCPUs (Intel Xeon).", "Our DFT code, r²SCAN relaxation (4 atoms, 2,560 k-points, 6 steps): 13 s on 16 vCPUs (AMD EPYC).", "Our DFT code, r²SCAN single point with band energies (4 atoms, 675 k-points, bands at 264 k-points): 21 s on 4 vCPUs (Intel Xeon).", "Our DFT code, r²SCAN single point with density of states (4 atoms, 1,600 k-points): 26 s on 4 vCPUs (Intel Xeon).", "Our DFT code, r²SCAN+SOC single point with density of states (4 atoms, 1,600 k-points): 22 s on 16 vCPUs (Intel Xeon).", "Together these used 17 vCPU-minutes."]}}